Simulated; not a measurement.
{"formula": "NbV2Au2", "space_group": "I4/mmm", "property": "Mössbauer parameters", "of": {"nucleus": "197Au"}, "method": {"name": "r²SCAN", "program": "dft", "known_error": "Those of linear gold(I) were 11 to 38% too small, and those of square-planar gold(III) up to 1.9 mm/s off, most of all where the measured one is near zero. These runs use the DFT code's usual PAW data, as the ground state did."}, "notes": ["The hyperfine field rests on the calculated magnetic order, leaves out its orbital and dipolar parts, which can be as large, and isn't given as a value. It has hardly been tested at this nucleus, and may be several times off.", "Spin–orbit coupling is left out, which can move the gradients at and beside Au. In our tests it moved some heavy elements' by next to nothing, and Bi's in Bi₂Se₃ by over half.", "The gradients are those of the magnetic state, whose order, uneven filling of the orbitals or slight distortion can give a site a gradient or an asymmetry that the structure's symmetry forbids.", "The line was fitted to shifts from −1.47 to +2.45 mm/s, so one outside that range may be further off.", "The remaining notes are on the crystal's structure and ground state.", "r²SCAN can give a metal moments that are too large, or that the real one lacks, and can choose the wrong order.", "r²SCAN's large moments on V made several metals' volumes over 5% too large in our tests."], "structure": {"cell": {"a": 3.284, "c": 15.122}, "sites": [["Nb", "2a", 0, 0, 0], ["V", "4e", 0, 0, 0.4028], ["Au", "4e", 0, 0, 0.1952]], "relaxed_in": "r²SCAN", "starting_structure": "a calculated one from the Open Quantum Materials Database"}, "values": {"sites": {"Au": {"isomer_shift_mm_per_s": null, "quadrupole_splitting_mm_per_s": -1.12, "Vzz_1e21_V_per_m2": -10.6, "asymmetry": 0.07, "Vzz_axis": "along c (towards a neighbouring Nb)", "contact_hyperfine_field_T": null}}}, "ground_state": {"method": "r²SCAN", "program": "dft", "energy_above_hull_meV_per_atom": 24, "magnetic_order": "antiferromagnetic"}, "notes_on_the_results": {"notes": ["The parameters are for atoms at rest. Velocities are for the γ ray of 77.3 keV. The splitting has the sign of eQVzz, for the ground level's tabulated quadrupole moment Q of +547 mb (Stone, IAEA, INDC(NDS)-0833, 2021).", "At Au the isomer shift comes out as +3.44 mm/s.", "At Au the calculation gives a contact hyperfine field of size 16.4 T.", "By Löwdin's projections in the DFT code, Au's d orbitals hold 9.65 electrons, and dxy + dx²−y² − (dxz + dyz)/2 − dz² is +0.04, with z along the axis of Vzz. These counts move charge from anions to cations, so they compare only between sites with like neighbours, and to about 0.03 electron. A positive imbalance makes Vzz more positive, but uneven p orbitals, which aren't counted, often outweigh it.", "The isomer shift is against a source in Pt, from the density at the nucleus by a straight line that is fitted to the measured shifts of 12 sites. It misses those by nearly a fifth of their range, so the shift isn't given as a value."]}, "run_times": {"this_property": ["r²SCAN single point with electric field gradients (10 atoms, 2,496 k-points, spin-polarised): 2.7 min on 16 vCPUs (Intel Xeon).", "r²SCAN single point with electric field gradients on a coarser k-mesh as a check (10 atoms, 1,200 k-points, spin-polarised): 2.1 min on 16 vCPUs (Intel Xeon).", "r²SCAN single point (10 atoms, 576 k-points, spin-polarised): 35 s on 16 vCPUs (AMD EPYC).", "Together these used 86 vCPU-minutes."]}}